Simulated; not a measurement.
{"formula": "Nb4Mo3Mn", "space_group": "P4/mmm", "property": "plasma frequency and Fermi velocity", "method": {"name": "r²SCAN", "program": "The DFT code and BoltzTraP2 26.3.1", "known_error": "In our tests on 28 metals, its plasma frequencies missed the measured ones by 13% in the median and were mostly too high, most of all in the magnets Fe and FeSn, at 1.7 and 2.6 times the measured."}, "notes": ["BoltzTraP2 interpolated the bands from 3600 irreducible k-points. The sums over the Fermi surface are at 300 K, without spin–orbit coupling. The plasma frequency is Drude's, unscreened. All electrons are taken to have one mean free path λ, which isn't calculated. Correlations that make electrons heavier are left out.", "These are the figures of the magnetic order that is given, and can change much with that order.", "The remaining notes are on the crystal's structure and ground state.", "r²SCAN can give a metal moments that are too large, or that the real one lacks, and can choose the wrong order."], "values": {"plasma_frequency_eV": 5.07, "rms_fermi_velocity_1e5_m_per_s": 5.26, "resistivity_times_mean_free_path_1e-16_ohm_m2": 10.8, "lowest_plasma_frequency_eV": 2.96, "highest_plasma_frequency_eV": 5.84, "resistivity_times_mean_free_path_along_best_axis_1e-16_ohm_m2": 8.18, "resistivity_times_mean_free_path_along_worst_axis_1e-16_ohm_m2": 29.5}, "structure": {"cell": {"a": 3.21, "c": 12.733}, "sites": [["Nb", "2g", 0, 0, 0.1265], ["Nb", "2g", 0, 0, 0.3767], ["Mo", "1c", 0.5, 0.5, 0], ["Mo", "2h", 0.5, 0.5, 0.254], ["Mn", "1d", 0.5, 0.5, 0.5]], "relaxed_in": "r²SCAN", "starting_structure": "a calculated one from the Alexandria database"}, "ground_state": {"method": "r²SCAN", "program": "dft", "energy_above_hull_meV_per_atom": 37, "magnetic_order": "antiferromagnetic"}, "notes_on_the_results": {"notes": ["The plasma frequency is 5.84 eV in the ab plane and 2.96 along c, with a root mean square of 5.07. On their own k-mesh, these sums have 0.58 states per eV and atom at the Fermi level.", "The resistivity times λ is 8.18 × 10⁻¹⁶ Ω m² in the ab plane and 29.5 along c, with a harmonic mean of 10.8."]}, "run_times": {"this_property": ["r²SCAN single point with band energies, 23 runs (16 atoms, 324 k-points, spin-polarised): from 27 s (bands at 49 k-points) to 1.7 min (bands at 320 k-points) on 16 vCPUs (AMD EPYC), summing to 25 min.", "BoltzTraP2, band interpolation and Boltzmann transport, 5 runs (16 atoms, 44 bands): from 11 s (242 irreducible k-points) to 32 s (1,323 irreducible k-points) on 4 vCPUs (AMD EPYC), summing to 83 s.", "BoltzTraP2, band interpolation and Boltzmann transport (16 atoms, 44 bands, 3,600 irreducible k-points): 92 s on 32 vCPUs (AMD EPYC).", "Together these used 7.5 vCPU-hours."]}}